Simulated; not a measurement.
{"formula": "TiFeCoAl", "space_group": "F-43m", "property": "effective masses", "method": {"name": "r²SCAN without spin–orbit coupling or phonons, as the bare bands' conductivity masses, averaged over each edge's carriers at 300 K", "program": "The DFT code and BoltzTraP2 26.3.1", "known_error": "We have no test on the edges of a gap that may lie between d levels, whose masses depend strongly on the functional."}, "notes": ["The distance to the next band is the least at one k-point, among the states within 0.1 eV of the edge.", "Coordinates of k are in the reciprocal axes of the conventional cell.", "The remaining notes are on the crystal's structure and ground state.", "In an intermetallic compound, boride, carbide or silicide of a transition metal, the gap in r²SCAN can be too wide as well as too narrow."], "caution": "Some of these results are doubtful; see the notes after them.", "values": {"electron_mass_mₑ": 0.86, "electron_density_of_states_mass_mₑ": 6.4, "effective_density_of_conduction_states_at_300_K_per_cm3": 4e+20, "conduction_bottom_at": "near k = (0.41, 0, 0)", "distance_to_the_next_conduction_band_eV": 0.0, "hole_mass_mₑ": 0.5, "hole_density_of_states_mass_mₑ": 1.3, "effective_density_of_valence_states_at_300_K_per_cm3": 3.7e+19, "valence_top_at": "Γ", "distance_to_the_next_valence_band_eV": 0.0}, "structure": {"cell": {"a": 5.761}, "sites": [["Ti", "4a", 0, 0, 0], ["Fe", "4c", 0.25, 0.25, 0.25], ["Co", "4d", 0.75, 0.75, 0.75], ["Al", "4b", 0.5, 0.5, 0.5]], "relaxed_in": "r²SCAN", "starting_structure": "a calculated one from the Materials Project"}, "ground_state": {"method": "r²SCAN", "program": "dft", "energy_above_hull_meV_per_atom": 0, "magnetic_order": "none"}, "notes_on_the_results": {"notes": ["The conduction band comes within 0.02 eV of its bottom at Γ too.", "Three bands meet at the valence top.", "The gap of these bands, 0.43 eV, is well under HSE06's with spin–orbit coupling, 1.44, but HSE06 can overstate the gaps of such compounds, so either may be the nearer."]}, "run_times": {"this_property": ["r²SCAN single point with band energies, 7 runs (4 atoms, 8×8×8 k-mesh): from 4 s (bands at 1 k-point) to 12 s (bands at 320 k-points) on 4 vCPUs (AMD EPYC), summing to 57 s.", "BoltzTraP2, band interpolation and Boltzmann transport (4 atoms, 5 bands, 639 irreducible k-points): 50 s on 4 vCPUs (AMD EPYC).", "Together these used 7.1 vCPU-minutes."]}}